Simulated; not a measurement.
{"formula": "La2MgCrO6", "space_group": "C2/m", "property": "Bader charges", "method": {"name": "r²SCAN+U (U = 1 eV on Cr), with Bader's analysis of the density", "program": "our DFT code", "known_error": "In our tests on over 100 crystals, our DFT code's and VASP's mean charges of an element differed by 0.01 e in the median, and by about 0.3 e at most, in perchlorates, where our DFT code's match a calculation with all the electrons."}, "notes": ["A Bader charge is not an oxidation state: in a salt it's usually smaller, and in an alloy it also counts how the atoms share the space.", "Our own script averages the atoms' charges, and gives any maximum of the density on a bond between two like atoms of a non-metal or metalloid to those atoms.", "The remaining notes are on the crystal's structure and ground state.", "r²SCAN+U can choose the wrong magnetic order, or give one to a crystal that really has none."], "values": {"mean_charges_e": {"La": 2.15, "Mg": 1.75, "Cr": 2.08, "O": -1.35}, "mean_basin_volumes_Å3": {"La": 17.4, "Mg": 4.3, "Cr": 6.5, "O": 12.0}}, "structure": {"cell": {"a": 9.568, "b": 5.434, "c": 5.515, "beta": 124.71}, "sites": [["La", "4i", 0.2502, 0, 0.7461], ["Mg", "2a", 0, 0, 0], ["Cr", "2d", 0, 0.5, 0.5], ["O", "4i", 0.2559, 0, 0.1812], ["O", "8j", 0.0397, 0.2575, 0.301]], "relaxed_in": "r²SCAN+U (U = 1 eV on Cr)", "starting_structure": "a calculated one from the Alexandria database"}, "ground_state": {"method": "r²SCAN+U", "program": "our DFT code", "energy_above_hull_meV_per_atom": 0, "magnetic_order": "antiferromagnetic"}, "notes_on_the_results": {"notes": ["The remaining notes are on the crystal's structure and ground state.", "In our tests on oxides of tetravalent or pentavalent Cr, so narrow a gap in r²SCAN with a U was typically a quarter of HSE06's. So it may be several times too narrow, though the only one that we could set against measurement was too wide."]}, "run_times": {"this_property": ["Our DFT code, r²SCAN+U single point with Bader charges (20 atoms, 192 k-points, spin-polarised): 41 s on 16 vCPUs (AMD EPYC)."]}}